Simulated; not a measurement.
{"formula": "Ba3Rh4In2", "space_group": "C2/m", "property": "Bader charges", "method": {"name": "r²SCAN, with Bader's analysis of the density", "program": "our DFT code", "known_error": "In our tests on over 100 crystals, our DFT code's and VASP's mean charges of an element differed by 0.01 e in the median, and by about 0.3 e at most, in perchlorates, where our DFT code's match a calculation with all the electrons."}, "notes": ["Sites are numbered by element in the order of the structure's list, and are given only where an element's atoms differ by 0.05 e or more.", "A Bader charge is not an oxidation state: in a salt it's usually smaller, and in an alloy it also counts how the atoms share the space.", "Our own script averages the atoms' charges, and gives any maximum of the density on a bond between two like atoms of a non-metal or metalloid to those atoms.", "Electrons between the atoms, as in an electride, count as an atom's unless the density has a maximum there."], "values": {"mean_charges_e": {"Ba": 1.15, "Rh": -0.91, "In": 0.09}, "charges_of_unlike_sites_e": {"Ba1": 1.22, "Ba2": 1.12, "Rh1": -1.03, "Rh2": -0.8}, "mean_basin_volumes_Å3": {"Ba": 28.1, "Rh": 25.4, "In": 24.5}}, "structure": {"cell": {"a": 11.631, "b": 4.478, "c": 9.155, "beta": 100.14}, "sites": [["Ba", "2a", 0, 0, 0], ["Ba", "4i", 0.3704, 0, 0.6243], ["Rh", "4i", 0.0761, 0, 0.628], ["Rh", "4i", 0.2485, 0, 0.9217], ["In", "4i", 0.3312, 0, 0.2225]], "relaxed_in": "r²SCAN", "starting_structure": "a calculated one from the Alexandria database"}, "ground_state": {"method": "r²SCAN", "program": "our DFT code", "energy_above_hull_meV_per_atom": 11, "magnetic_order": "none"}, "run_times": {"this_property": ["Our DFT code, r²SCAN single point with Bader charges (9 atoms, 432 k-points): 17 s on 16 vCPUs (AMD EPYC)."]}}